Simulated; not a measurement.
{"material": "amorphous Si₅₂Y₄₀B₈ oxynitride with 51% N", "family": "silicate glasses and oxynitrides", "design": {"base": "Si", "second": "Y", "second_percent": 40, "third": "B", "third_percent": 8, "fourth": null, "fourth_percent": 0, "nitrogen": 51}, "nominal_atomic_percent": {"B": 3.33, "N": 29.77, "O": 28.6, "Si": 21.65, "Y": 16.65}, "method": "One cell of this glass, which learned potentials quenched from the melt and DFT then relaxed. One cell's values scatter about the glass's. Springs kept the hot anions from pairing. So fast a quench leaves more disorder than a real glass has, and the composition may really crystallise or unmix. VASP then calculated the cells in r²SCAN+rVV10 at one k-point, without spin. A cell counts as relaxed if no force is over 0.15 eV/Å. A learned potential proposes how the ions follow a strain or a field, and directions in which it slides are pinned. That can leave one cell's modulus a fifth too high. The moduli are Voigt's averages, an upper bound. Neighbours are counted within 1.32 times the cation's usual distance to its three nearest anions, and their means are over the cations. The mean bond length averages each kind of bond's median. The formation energy is from the elements' crystals and molecules, whose runs had their own cutoff and k-meshes, with no correction. The electrons' responses are plain r²SCAN's. The spectrum is of independent electrons on a finer mesh, with the empty bands raised by HSE06's shift. Tauc's line is fitted where α is 30,000 to 200,000 per cm, and no gap is given where it ends well below the cells' lowest transitions. The index is at 633 nm, from ε∞ in a finite field, with that spectrum's dispersion.", "check_against_measurements": {"summary": "Against measurements on dense films and bulk glasses of oxides and oxynitrides, this method's mean error, and its root-mean-square error in a change, were: density 1% low and 5% (45 cases); Young's modulus 18% low and 21% (29 cases); index 1% high and 3% (34 cases); dielectric constant κ 3% low and 37% (76 cases); Tauc gap 13% low and 23% (31 cases, and 1 with no value). Over amorphous materials of all sorts, they were 1% high and 2% for 50 bond lengths, and 1% high and 13% for 53 coordination numbers. No formation energy or thermal conductivity was compared.", "properties": {"density": {"bar": "met", "least_change_taken_as_resolved": "12%"}, "Young's modulus": {"bar": "missed, with an error in a change of 21% (23% among films), against a bar of 11% and 64% for predicting no change", "least_change_taken_as_resolved": "26%"}, "refractive index": {"bar": "missed, with an error in a change of 4.1% among films, against a bar of 3.5% and 19% for predicting no change", "least_change_taken_as_resolved": "7%"}, "dielectric constant κ": {"bar": "missed, with an error in a change of 37% (45% among films), against a bar of 15% and 90% for predicting no change", "least_change_taken_as_resolved": "45%"}, "Tauc gap": {"bar": "missed, with an error in a change of 23%, against a bar of 9% and 39% for predicting no change", "least_change_taken_as_resolved": "26%"}, "mean bond length": {"bar": "missed, with an error in a change of 2.7% among films, against a bar of 2% and 22% for predicting no change", "least_change_taken_as_resolved": "4%"}, "mean coordination number": {"bar": "missed, with an error in a change of 13% (15% among films), against a bar of 10% and 69% for predicting no change", "least_change_taken_as_resolved": "17%"}}}, "caution": "Some of these results are doubtful; see the notes after them.", "atoms_in_the_cell": {"B": 4, "N": 31, "O": 29, "Si": 22, "Y": 17}, "density_g_per_cm3": 3.88, "youngs_modulus_gpa": 117.042, "mean_coordination": 4.791, "mean_bond_length_angstrom": 2.042, "formation_energy_ev_per_atom": -2.253, "static_dielectric_constant": 12.46, "refractive_index": 1.997, "tauc_gap_ev": 3.986, "bulk_modulus_gpa": 95.22, "shear_modulus_gpa": 45.185, "electronic_dielectric_constant": 3.85, "hse06_gap_between_levels_at_gamma_ev": 3.881, "failures": [], "structure_from_the_learned_potential": {"cubic_cell_side_angstrom": 10.965, "positions_angstrom": {"B": [[2.869, 3.077, 4.139], [8.45, 8.767, 6.518], [1.833, 7.152, 9.588], [10.844, 8.48, 10.312]], "N": [[8.877, 6.408, 3.627], [8.156, 0.943, 4.819], [0.481, 7.153, 10.104], [6.577, 1.436, 0.923], [10.378, 2.888, 9.71], [5.273, 7.791, 0.501], [10.761, 4.753, 7.528], [9.032, 0.811, 10.855], [9.565, 5.435, 10.761], [6.498, 2.323, 6.746], [8.298, 9.867, 7.499], [0.207, 6.773, 1.89], [2.402, 8.428, 1.844], [2.881, 8.037, 9.791], [4.411, 0.471, 8.611], [7.441, 4.856, 8.319], [3.58, 2.343, 4.992], [8.952, 2.643, 7.277], [6.632, 10.138, 2.46], [10.965, 9.241, 0.521], [2.515, 0.458, 6.567], [4.314, 10.85, 0.858], [0.071, 10.086, 6.734], [3.695, 7.638, 4.737], [0.801, 2.112, 7.451], [6.945, 5.429, 1.865], [1.288, 4.738, 0.532], [6.188, 7.556, 3.564], [4.258, 10.384, 4.703], [10.852, 8.791, 3.42], [6.837, 2.116, 9.3]], "O": [[2.229, 3.705, 3.245], [10.526, 0.337, 8.819], [6.028, 3.161, 3.134], [9.863, 0.644, 2.64], [1.877, 10.564, 8.741], [0.433, 6.383, 4.521], [1.71, 0.625, 3.946], [6.923, 9.859, 10.81], [2.089, 5.732, 9.06], [10.364, 3.008, 4.057], [7.901, 3.614, 4.933], [5.024, 6.304, 9.189], [2.498, 4.607, 6.745], [3.339, 9.039, 7.036], [3.14, 3.392, 9.683], [7.911, 7.896, 1.38], [5.799, 8.816, 6.337], [0.9, 1.014, 0.218], [7.445, 7.359, 9.788], [1.057, 7.011, 7.202], [10.064, 3.223, 1.48], [3.504, 5.811, 0.201], [5.545, 5.766, 5.663], [8.43, 7.442, 6.947], [4.536, 5.327, 3.26], [5.086, 3.909, 0.77], [10.084, 8.786, 9.171], [8.681, 9.073, 5.202], [8.046, 3.405, 0.136]], "Si": [[6.845, 8.212, 0.091], [7.699, 1.82, 10.736], [0.08, 5.958, 0.389], [10.361, 7.095, 3.415], [0.735, 8.478, 1.912], [10.532, 1.242, 10.253], [6.014, 10.838, 1.088], [4.305, 8.959, 5.685], [1.355, 5.452, 7.476], [7.493, 6.802, 2.689], [5.673, 4.433, 2.191], [3.02, 0.605, 4.935], [5.04, 6.62, 4.341], [9.87, 9.984, 8.034], [9.654, 3.784, 0.027], [7.401, 3.188, 8.045], [0.958, 0.415, 7.485], [4.221, 7.133, 10.342], [8.03, 2.211, 5.878], [3.269, 10.517, 7.832], [2.52, 4.718, 10.365], [10.482, 3.096, 7.981]], "Y": [[10.151, 10.768, 4.651], [8.905, 10.1, 1.379], [5.628, 3.645, 5.159], [6.756, 5.228, 10.544], [2.397, 5.947, 2.231], [2.948, 2.611, 7.46], [0.633, 2.05, 2.412], [6.802, 10.064, 4.566], [9.83, 4.737, 5.133], [2.39, 10.05, 0.009], [8.347, 2.428, 2.92], [6.347, 6.754, 7.529], [1.389, 8.189, 5.525], [4.704, 1.93, 10.635], [9.475, 6.435, 8.678], [4.495, 8.98, 2.507], [6.545, 0.279, 8.042]]}}, "structure_relaxed_by_dft": {"cubic_cell_side_angstrom": 10.954, "positions_angstrom": {"B": [[2.885, 3.032, 4.107], [8.45, 8.74, 6.488], [1.831, 7.16, 9.558], [10.85, 8.5, 10.287]], "N": [[8.869, 6.411, 3.632], [8.157, 0.957, 4.809], [0.486, 7.168, 10.081], [6.587, 1.453, 0.95], [10.377, 2.887, 9.7], [5.275, 7.781, 0.481], [10.735, 4.745, 7.526], [9.026, 0.808, 10.847], [9.54, 5.44, 10.733], [6.476, 2.315, 6.746], [8.294, 9.834, 7.474], [0.178, 6.793, 1.856], [2.413, 8.417, 1.851], [2.886, 8.034, 9.76], [4.428, 0.354, 8.695], [7.427, 4.845, 8.311], [3.589, 2.322, 4.987], [8.933, 2.623, 7.288], [6.679, 10.131, 2.488], [0.019, 9.262, 0.504], [2.547, 0.468, 6.594], [4.331, 10.847, 0.913], [0.084, 10.086, 6.716], [3.695, 7.62, 4.738], [0.807, 2.118, 7.432], [6.945, 5.392, 1.893], [1.272, 4.743, 0.538], [6.18, 7.541, 3.563], [4.247, 10.358, 4.71], [10.824, 8.803, 3.385], [6.807, 2.097, 9.296]], "O": [[2.257, 3.647, 3.193], [10.51, 0.353, 8.797], [5.99, 3.132, 3.137], [9.85, 0.655, 2.631], [1.861, 10.546, 8.739], [0.476, 6.378, 4.457], [1.68, 0.61, 3.992], [6.916, 9.872, 10.819], [2.075, 5.724, 9.044], [10.369, 3.016, 4.053], [7.892, 3.618, 4.932], [5.018, 6.275, 9.179], [2.474, 4.619, 6.719], [3.305, 9.012, 7.019], [3.135, 3.394, 9.671], [7.895, 7.87, 1.366], [5.791, 8.813, 6.369], [0.911, 1.028, 0.217], [7.441, 7.385, 9.747], [1.019, 7.014, 7.176], [10.024, 3.224, 1.48], [3.487, 5.823, 0.21], [5.528, 5.758, 5.667], [8.427, 7.409, 6.904], [4.521, 5.317, 3.257], [5.067, 3.904, 0.77], [10.075, 8.795, 9.148], [8.682, 9.069, 5.177], [8.032, 3.405, 0.098]], "Si": [[6.838, 8.219, 0.081], [7.689, 1.814, 10.724], [0.07, 5.963, 0.366], [10.343, 7.106, 3.386], [0.741, 8.484, 1.889], [10.526, 1.245, 10.243], [6.031, 10.848, 1.141], [4.301, 8.937, 5.69], [1.332, 5.455, 7.467], [7.481, 6.783, 2.69], [5.651, 4.415, 2.199], [3.02, 0.598, 4.949], [5.032, 6.606, 4.34], [9.868, 9.982, 8.008], [9.64, 3.789, 0.015], [7.38, 3.172, 8.047], [0.972, 0.421, 7.479], [4.213, 7.123, 10.324], [8.013, 2.208, 5.884], [3.269, 10.475, 7.85], [2.513, 4.719, 10.365], [10.467, 3.087, 7.973]], "Y": [[10.153, 10.78, 4.638], [8.923, 10.086, 1.388], [5.618, 3.641, 5.159], [6.751, 5.238, 10.541], [2.351, 5.927, 2.27], [2.952, 2.64, 7.444], [0.613, 2.063, 2.406], [6.804, 10.083, 4.592], [9.821, 4.745, 5.117], [2.439, 10.054, 10.95], [8.314, 2.432, 2.906], [6.345, 6.734, 7.522], [1.398, 8.182, 5.49], [4.703, 1.917, 10.633], [9.462, 6.453, 8.657], [4.488, 8.968, 2.516], [6.545, 0.225, 8.087]]}}, "notes_on_the_results": {"known_limit": "Over the 6 cells of amorphous Si₅₂Y₄₀B₈ oxynitride with 51% N, 3 of the 20 B atoms have only two neighbours. The learned potential's fast quench often leaves such atoms, so boron's coordination here, and the properties that depend on it, needn't be a real glass's."}, "run_times": ["melt and quench on the learned potential PET-MAD-S 1.6 (with VASP's single points, to correct its pressure), 6 runs (101 to 103 atoms): 6,294 to 9,202 s each on 4 vCPUs (AMD EPYC).", "r²SCAN+rVV10 relaxation in VASP, 6 runs (101 to 103 atoms): 278 to 752 s each on 16 vCPUs (AMD EPYC, Intel Xeon).", "r²SCAN response to a field in VASP, 4 runs (101 to 103 atoms): 817 to 1,730 s each on 16 vCPUs (AMD EPYC, Intel Xeon).", "r²SCAN+rVV10 force constants in VASP, 4 runs (101 to 103 atoms): 495 to 542 s each on 16 vCPUs (AMD EPYC).", "r²SCAN+rVV10 elastic constants in VASP, 6 runs (101 to 103 atoms): 568 to 961 s each on 16 vCPUs (AMD EPYC, Intel Xeon).", "HSE06 levels in VASP, 4 runs (101 to 103 atoms): 189 to 311 s each on 16 vCPUs (AMD EPYC).", "r²SCAN optical spectrum in VASP, 4 runs (101 to 103 atoms): 543 to 815 s each on 16 vCPUs (AMD EPYC, Intel Xeon)."]}